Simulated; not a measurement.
{"conductor": "Al3Sc (L12)", "space_group": "Pm-3m (221)", "shape": "a free-standing wire along [111]", "atoms_in_the_bare_cut's_repeat": "Al69Sc23", "nominal_diameter_nm_at_r²SCAN's_lattice": 1.68, "series": ["The wires of Al3Sc (L12) along [111]"], "about": "The ballistic conductance counts the channels that are open along the current, with the atoms at rest. It's the most that this perfect periodic structure could pass, with ideal contacts, and isn't a resistivity: a real line conducts far less once it's longer than a mean free path, and roughness can scatter its surface's states most.", "method": "Plane-wave PAW DFT in VASP, in r²SCAN, PBEsol and RPBE, at 450 eV, with the datasets Al and Sc_sv, about 11 Å of vacuum and no dipole correction. The structure is r²SCAN's, and in PBEsol and RPBE it's scaled evenly to that method's own bulk volume, without being relaxed again. The self-consistent run, which gives the work function, has a Gaussian smearing of 0.06 eV, and k-points that span 60 Å or more. In its fixed potential we took the bands and their slopes at 27 k-points in r²SCAN, on a mesh that is 3 times as fine near the Fermi level. Our own script then continued each level linearly across its cell of that mesh, found the chemical potential at 300 K, and averaged the number of open channels over the electrons' energies. The bulk's values are calculated likewise, along the same direction. The nominal diameter and cross-section are those of a cylinder that holds the conductor's atoms at the bulk's mean volume for an atom. The excess energy is at 0 K, over as much of the bulk crystal as its atoms make. 1 fΩ m² is 10⁻¹⁵ Ω m², and one quantum is 77.5 µS.", "structure_found_by": "Of the round cuts of about this diameter through the crystal, we took the one that breaks the fewest bonds for its girth and keeps near the formula, by a count of bonds and not by DFT. It keeps r²SCAN's bulk lattice along its axis, in the shortest repeat. PBEsol relaxed all its atoms, both as cut and from a shaken start with no symmetry. The shaken one ended no lower, to within 21 meV, so r²SCAN then relaxed the other. Longer repeats and other packings weren't searched, so it needn't be the lowest form, and a real wire might reconstruct or break up. r²SCAN's relaxation has 0.1 eV of smearing, and k-points that span 40 Å or more. With those it also tried a start with parallel moments and one with mixed signs. No moment of 0.1 μB stayed that lowers the cell by 3 meV, so the final runs start with no spin.", "tests": "Our sums gave free electrons' exact conductance within 1% in one, two and three dimensions, but they can miscount at a node or a small gap, usually upwards, unless the mesh there is very fine. Several metals' bulk conductances are within about 1% of those that a second code, our DFT code, gave by another method, and CoSi's and CuAl2's within 3%. A finer mesh moved most tested bulks' by at most about 1%. In six wires, of Cu, Ru, Mo, NiAl, CoSi and NbAs, a cutoff of 600 eV, 5 Å more vacuum or denser k-points in the self-consistent run moved r²SCAN's conductance by at most 1.3%, its excess energy by 0.2% and its work function by 0.09 eV (2%). Two other settings matter more. ", "lab_check": "The conductance hasn't been checked against measurements. The work functions missed our check, on 24 clean faces of ten elements, in films of 1.5 nm or more, against Derry, Kern and Worth's recommended values (as arXiv:1902.07811 quotes them). On average r²SCAN's were 0.28 eV (5.9%) off, PBEsol's 0.20 eV (4.2%) and RPBE's 0.41 eV (8.7%), mostly too low, where our mark was 5%. Their changes between faces were 38 to 43% off, against a mark of 35%, though about 89% had the right sign.", "results": {"r²SCAN": {"ballistic_conductance_along": {"[111]": {"in_quanta_of_2e2_over_h": 5.74, "per_area_of_the_cross_section_per_fOhm_m2": 0.201, "the_bulk's_per_fOhm_m2": 0.546, "over_the_bulk's": 0.368, "quanta_with_the_chemical_potential_shifted_by_eV": {"-0.2": 6.48, "-0.1": 5.51, "+0.1": 5.4, "+0.2": 5.17}, "conductivity_over_the_bulk's_if_all_states_had_one_lifetime": 0.0797}}, "density_of_states_at_the_chemical_potential_per_eV_and_atom_of_the_conductor": 0.448, "the_bulk's_density_of_states": 0.291, "work_function_eV": 3.86, "excess_energy_eV_per_atom": 0.413, "excess_energy_per_nominal_surface_J_m2": 1.63}, "PBEsol": {"lengths_scaled_by": 0.9967, "ballistic_conductance_along": {"[111]": {"in_quanta_of_2e2_over_h": 5.61, "per_area_of_the_cross_section_per_fOhm_m2": 0.197, "the_bulk's_per_fOhm_m2": 0.55, "over_the_bulk's": 0.358, "quanta_with_the_chemical_potential_shifted_by_eV": {"-0.2": 6.28, "-0.1": 5.58, "+0.1": 5.19, "+0.2": 5.16}, "conductivity_over_the_bulk's_if_all_states_had_one_lifetime": 0.0748}}, "density_of_states_at_the_chemical_potential_per_eV_and_atom_of_the_conductor": 0.486, "the_bulk's_density_of_states": 0.31, "work_function_eV": 3.85, "excess_energy_eV_per_atom": 0.427, "excess_energy_per_nominal_surface_J_m2": 1.7}, "RPBE": {"lengths_scaled_by": 1.0122, "ballistic_conductance_along": {"[111]": {"in_quanta_of_2e2_over_h": 5.62, "per_area_of_the_cross_section_per_fOhm_m2": 0.192, "the_bulk's_per_fOhm_m2": 0.535, "over_the_bulk's": 0.358, "quanta_with_the_chemical_potential_shifted_by_eV": {"-0.2": 6.27, "-0.1": 5.59, "+0.1": 5.32, "+0.2": 5.27}, "conductivity_over_the_bulk's_if_all_states_had_one_lifetime": 0.0753}}, "density_of_states_at_the_chemical_potential_per_eV_and_atom_of_the_conductor": 0.497, "the_bulk's_density_of_states": 0.328, "work_function_eV": 3.73, "excess_energy_eV_per_atom": 0.356, "excess_energy_per_nominal_surface_J_m2": 1.37}}, "agreement_on_the_conductance_per_area": {"[111]": {"range_across_methods_as_percent_of_their_mean": 5, "it_is": "below the bulk's in every method"}}, "inside_the_wire": {"about": "In r²SCAN. The shares of the conductance along [111] weigh each state by its projections on the atoms' spheres, which favour d orbitals.", "a_bond_joins_atoms_of_the_ideal_cut_within_A": 3.47, "percent_of_the_bulk's_bonds_lost": 17, "mean_change_in_a_bond's_length_percent": -0.4, "widest_distance_across_between_nuclei_A": 16.1, "percent_of_atoms_that_lost_a_bond": 54, "percent_of_the_conductance_on_those": 66}, "structure_in_r²SCAN": {"repeat_A": [[7.0782, 0.0, 0.0]], "currents'_directions": {"[111]": [1.0, 0.0, 0.0]}, "atoms_A": [["Sc", 0.003, 7.283, 11.114], ["Al", 4.715, 6.449, 12.559], ["Al", 2.374, 5.625, 11.134], ["Al", 2.374, 8.095, 12.56], ["Al", 0.008, 7.258, 13.988], ["Al", 4.694, 8.907, 11.144], ["Al", 4.694, 6.445, 9.722], ["Al", 0.008, 4.808, 12.573], ["Sc", 2.379, 5.609, 14.014], ["Al", 2.363, 8.095, 9.708], ["Sc", 4.723, 8.953, 14.029], ["Sc", 4.723, 3.924, 11.125], ["Al", -0.006, 9.746, 12.583], ["Al", -0.006, 4.78, 9.716], ["Al", -0.01, 7.293, 8.249], ["Al", 4.73, 6.426, 15.458], ["Al", 4.73, 3.95, 14.028], ["Al", -0.01, 9.759, 9.673], ["Sc", 2.341, 5.596, 8.243], ["Al", 2.385, 8.102, 15.45], ["Sc", 2.341, 10.613, 11.14], ["Al", 2.385, 3.119, 12.574], ["Sc", 4.695, 8.915, 8.288], ["Al", 0.021, 4.761, 15.483], ["Al", 2.368, 10.609, 14.027], ["Al", 2.368, 3.098, 9.691], ["Al", 0.017, 9.748, 15.465], ["Al", 0.017, 2.283, 11.154], ["Al", 4.692, 3.955, 8.265], ["Al", 4.692, 11.415, 12.572], ["Sc", 0.022, 7.263, 16.809], ["Al", 4.698, 11.402, 9.696], ["Al", 4.698, 6.452, 6.838], ["Sc", 0.022, 2.361, 13.979], ["Al", 2.361, 5.579, 16.893], ["Al", 2.402, 10.657, 8.234], ["Al", 2.361, 3.13, 15.48], ["Al", 2.402, 8.091, 6.752], ["Al", 4.768, 8.939, 16.898], ["Al", -0.05, 4.84, 6.877], ["Al", -0.05, 12.175, 11.112], ["Al", 4.768, 1.447, 12.572], ["Sc", -0.027, 12.215, 13.993], ["Sc", -0.027, 2.324, 8.282], ["Al", 4.754, 11.597, 15.621], ["Al", 4.754, 1.223, 9.632], ["Sc", 4.703, 3.924, 16.932], ["Al", -0.119, 9.836, 6.693], ["Sc", 2.416, 10.526, 16.954], ["Al", 2.301, 2.922, 6.677], ["Sc", 2.416, 0.604, 11.225], ["Al", 2.301, 13.306, 12.673], ["Sc", 0.016, 12.221, 8.201], ["Sc", 0.016, 7.338, 5.381], ["Al", 4.8, 6.398, 18.402], ["Al", 4.8, 1.415, 15.525], ["Al", 2.342, 5.63, 5.194], ["Al", 2.33, 8.061, 18.382], ["Al", 2.342, 13.237, 9.585], ["Al", 2.33, 0.601, 14.075], ["Al", 0.022, 2.275, 16.949], ["Al", 4.694, 8.975, 5.278], ["Al", 0.022, 4.734, 18.368], ["Al", 4.694, 11.492, 6.73], ["Sc", 4.662, 13.9, 11.147], ["Sc", 4.662, 3.947, 5.4], ["Al", -0.013, 9.768, 18.413], ["Al", -0.013, -0.28, 12.612], ["Al", 2.392, 0.702, 8.369], ["Al", 2.392, 12.951, 15.441], ["Al", 0.035, 12.058, 16.916], ["Al", 0.035, -0.129, 9.88], ["Al", 4.627, 1.546, 6.893], ["Al", 4.627, 13.807, 13.972], ["Sc", 2.254, 10.606, 5.359], ["Al", 2.203, 3.126, 18.314], ["Al", 4.66, 6.489, 4.088], ["Al", 0.045, 7.282, 19.828], ["Al", 4.66, 13.765, 8.289], ["Al", -0.045, 2.477, 5.443], ["Al", 4.845, 11.308, 18.351], ["Al", -0.045, 14.597, 12.441], ["Al", 4.845, -0.997, 11.247], ["Al", 0.045, -0.263, 15.472], ["Sc", 2.413, 5.607, 19.722], ["Al", 2.487, 13.047, 6.809], ["Al", 2.487, 8.13, 3.97], ["Sc", 2.413, 0.667, 16.87], ["Sc", 4.692, 8.871, 19.742], ["Sc", 4.692, -0.983, 14.053], ["Al", -0.041, 14.573, 9.756], ["Al", -0.041, 4.815, 4.122]]}, "run_times": ["r²SCAN relaxation of a bulk crystal, in VASP (4 atoms): 21 s on 16 vCPUs (AMD EPYC).", "r²SCAN bands of a bulk crystal, in VASP (4 atoms): 249 s on 32 vCPUs (Intel Xeon).", "PBEsol relaxation of a bulk crystal, in VASP, 2 runs (4 atoms): 11 to 19 s each on 16 vCPUs (AMD EPYC).", "PBEsol bands of a bulk crystal, in VASP (4 atoms): 132 s on 32 vCPUs (AMD EPYC).", "RPBE relaxation of a bulk crystal, in VASP, 2 runs (4 atoms): 11 to 17 s each on 16 vCPUs (AMD EPYC).", "RPBE bands of a bulk crystal, in VASP (4 atoms): 50 s on 32 vCPUs (AMD EPYC).", "PBEsol relaxation of a wire, in VASP, 2 runs (92 atoms): 3,846 to 5,092 s each on 32 vCPUs (AMD EPYC, Intel Xeon).", "r²SCAN relaxation of a wire, in VASP (92 atoms): 5,779 s on 32 vCPUs (AMD EPYC).", "r²SCAN single point of a wire, in VASP, 2 runs (92 atoms): 4,725 to 9,958 s each on 32 vCPUs (AMD EPYC, Intel Xeon).", "r²SCAN bands of a wire, in VASP (92 atoms): 17,194 s on 32 vCPUs (AMD EPYC).", "r²SCAN single point of a bulk crystal, in VASP (4 atoms): 105 s on 16 vCPUs (AMD EPYC).", "PBEsol bands of a wire, in VASP (92 atoms): 13,549 s on 32 vCPUs (AMD EPYC).", "PBEsol single point of a bulk crystal, in VASP (4 atoms): 43 s on 16 vCPUs (AMD EPYC).", "RPBE bands of a wire, in VASP (92 atoms): 11,673 s on 32 vCPUs (AMD EPYC).", "RPBE single point of a bulk crystal, in VASP (4 atoms): 52 s on 16 vCPUs (AMD EPYC)."]}